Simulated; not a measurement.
{"formula": "RaCeO3", "space_group": "Imma", "property": "band gap", "method": {"name": "HSE06, without phonons or spin–orbit coupling, but for the values that name the coupling", "program": "dft", "known_error": "In our three tests on gaps that end in an empty f level, HSE06 without spin–orbit coupling lay 0 to 1.1 eV above the measured optical gap."}, "notes": ["The change that spin–orbit coupling makes to the gap is from HSE06 made self-consistent with it.", "The remaining notes are on the crystal's structure and ground state.", "Nearly all the compounds of Ra from which the hull is built are copies of like elements' compounds, so a missing competing phase is likelier than usual."], "structure": {"cell": {"a": 6.295, "b": 8.888, "c": 6.346}, "sites": [["Ra", "4e", 0, 0.25, 0.4957], ["Ce", "4a", 0, 0, 0], ["O", "4e", 0, 0.25, 0.9398], ["O", "8g", 0.25, 0.0327, 0.25]], "relaxed_in": "r²SCAN", "starting_structure": "a guess, made by putting other elements into another crystal's structure, with its cell estimated from like compounds, by learned potentials and a fit to DFT's volumes"}, "values": {"band_gap_eV": 4.09, "gap_type": "direct", "valence_top_at": "Γ", "conduction_bottom_at": "Γ", "least_direct_gap_eV": 4.09, "band_gap_with_spin_orbit_eV": 3.76, "least_direct_gap_with_spin_orbit_eV": 3.76}, "ground_state": {"method": "r²SCAN", "program": "dft", "energy_above_hull_meV_per_atom": 0, "band_gap_eV": 2.46, "band_gap_with_spin_orbit_eV": 2.2, "magnetic_order": "none"}, "run_times": {"this_property": ["HSE06 single point, 2 runs (10 atoms): 22 s (3×3×3 k-mesh) and 53 s (4×4×4 k-mesh) on 16 vCPUs.", "HSE06+SOC single point (10 atoms, 3×3×3 k-mesh): 2.1 min on 32 vCPUs (AMD EPYC).", "Together these used 87 vCPU-minutes."]}}